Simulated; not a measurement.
{"formula": "CaGa2I6", "space_group": "R3", "property": "effective masses", "method": {"name": "r²SCAN+rVV10 without spin–orbit coupling or phonons, as the bare bands' conductivity masses, averaged over each edge's carriers at 300 K", "program": "The DFT code and BoltzTraP2 26.3.1", "known_error": "In our tests against HSE06 with spin–orbit coupling, r²SCAN's mean masses were 8% off for the electrons of 12 semiconductors and 13% off for the holes of nine, which were mostly too light."}, "notes": ["A carrier's mass is the harmonic mean over directions.", "The distance to the next band is the least at one k-point, among the states within 0.1 eV of the edge.", "Spin–orbit coupling on its heavy atoms can change the masses markedly.", "Values are capped at 50 mₑ. A heavier mass is only rough, and the interpolation's noise can make it far too light.", "Coordinates of k are in the reciprocal axes of the conventional cell.", "The remaining notes are on the crystal's structure and ground state.", "The gap of a halide in r²SCAN+rVV10 is typically 25 to 35% too narrow, by our tests."], "structure": {"cell": {"a": 7.349, "c": 22.925}, "sites": [["Ca", "3a", 0, 0, 0], ["Ga", "3a", 0, 0, 0.281], ["Ga", "3a", 0, 0, 0.3847], ["I", "9b", 0.004, 0.3395, 0.7565], ["I", "9b", 0.0053, 0.6647, 0.5764]], "relaxed_in": "r²SCAN+rVV10", "starting_structure": "a calculated one from the Open Quantum Materials Database"}, "values": {"electron_mass_mₑ": 1.2, "electron_masses_by_direction_mₑ": {"in the ab plane": 0.78, "along c": "over 50"}, "electron_density_of_states_mass_mₑ": 4.0, "effective_density_of_conduction_states_at_300_K_per_cm3": 2e+20, "conduction_bottom_at": "near k = (0.67, −0.33, 0.28)", "distance_to_the_next_conduction_band_eV": 0.47, "hole_mass_mₑ": 2.3, "hole_masses_by_direction_mₑ": {"in the ab plane": 2.8, "along c": 1.7}, "hole_density_of_states_mass_mₑ": 4.3, "effective_density_of_valence_states_at_300_K_per_cm3": 2.3e+20, "valence_top_at": "zone-boundary point k = (0, 0.5, 1)", "distance_to_the_next_valence_band_eV": 0.62}, "ground_state": {"method": "r²SCAN+rVV10", "program": "dft", "energy_above_hull_meV_per_atom": 0, "magnetic_order": "none"}, "notes_on_the_results": {"notes": ["Electrons, whose edge lies at a point near k = (0.67, −0.33, 0.28): 0.78 mₑ in the ab plane and 100 along c, with a harmonic mean of 1.17. Their density-of-states mass, with all bands and valleys, is 3.99 mₑ. At the edge's own wavevector, the next band lies 0.50 eV higher. Among the states within 0.1 eV of the edge, that vertical distance falls to about 0.47 eV."]}, "run_times": {"this_property": ["r²SCAN+rVV10 single point with band energies, 2 runs (9 atoms, 25 k-points): 4 s (bands at 1 k-point) and 9 s (bands at 35 k-points) on 4 vCPUs (AMD EPYC).", "r²SCAN+rVV10 single point with band energies, 4 runs (9 atoms, 25 k-points): from 13 s (bands at 262 k-points) to 2.3 min (bands at 320 k-points) on 16 vCPUs, summing to 4.5 min.", "BoltzTraP2, band interpolation and Boltzmann transport (9 atoms, 2 bands, 527 irreducible k-points): 6 s on 4 vCPUs (AMD EPYC).", "Together these used 74 vCPU-minutes."]}}